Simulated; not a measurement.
{"formula": "FeV2S4", "space_group": "C2/m", "property": "relaxed structure and formation energy", "method": {"name": "r²SCAN", "program": "dft", "known_error": "On magnetic metals in our tests, it missed measured formation enthalpies by 0.08 eV per atom and volumes by 2% on average. Its competing phases and elements may have used any of our builds. Put on one zero, their energies agreed within 0.13 meV per atom in nine of ten, but about one magnetic run in fifty ended in another state."}, "notes": ["A learned potential took the relaxation's first steps, and DFT finished it. No distortion of lower symmetry was looked for, except any that an order of spins or orbitals brings, so the crystal may be unstable against one.", "The hull is built from a list of measured and predicted phases of these elements, in the same method. Most of those were relaxed by a learned potential and then loosely by DFT, which in a few left the potential's cell as it was.", "In our tests the cohesive energies of 22 transition metals missed by 0.4 eV per atom on average, and a compound carries its elements' errors in proportion.", "A label such as S1 counts that element's sites, in the structure's order.", "The formation energy is relative to ferromagnetic bcc Fe, bcc V and orthorhombic S₈.", "Our list of phases has no other structure of this formula, so none was compared.", "r²SCAN can give a metal moments that are too large, or that the real one lacks, and can choose the wrong order."], "caution": "Some of these results are doubtful; see the notes after them.", "structure": {"cell": {"a": 12.675, "b": 3.466, "c": 5.897, "beta": 115.96}, "sites": [["Fe", "2a", 0, 0, 0], ["V", "4i", 0.2594, 0, 0.2923], ["S", "4i", 0.119, 0, 0.454], ["S", "4i", 0.3621, 0, 0.0195]], "relaxed_in": "r²SCAN", "before_relaxation": {"source": "a calculated one from the Materials Project", "space_group": "C2/m", "cell": {"a": 12.173, "b": 3.2, "c": 5.833, "beta": 115.88}, "sites": [["Fe", "2a", 0, 0, 0], ["V", "4i", 0.2596, 0, 0.3138], ["S", "4i", 0.1046, 0, 0.4371], ["S", "4i", 0.3635, 0, 0.0231]]}}, "values": {"formation_energy_eV_per_atom": -1.028, "energy_above_hull_meV_per_atom": 26, "cohesive_energy_eV_per_atom": 4.72, "band_gap_eV": 0.0, "states_at_fermi_level_per_eV_per_atom": 0.12, "unenhanced_sommerfeld_coefficient_mJ_per_K2_per_mol_of_atoms": 0.29, "density_g_per_cm3": 4.08, "volume_Å3_per_atom": 16.64, "magnetic_order": "ferrimagnetic", "kind_of_order_is_decided_in_this_method": true, "net_moment_μB_per_formula_unit": 0.0, "dimensions_of_bonding": 3, "is_polar": false, "nearest_neighbours_Å": {"V–S": 2.36, "Fe–S": 2.43}, "neighbours": {"Fe": "6 S (2 at 2.43 and 4 at 2.50 Å) and 2 V at 2.97 Å [FeS₆ octahedron, angles 87 to 93°]", "V": "6 S at 2.36 to 2.51 Å, 1 Fe at 2.97 Å and 2 V at 3.09 Å [VS₆ octahedron, angles 81 to 98°]", "S1": "3 V (1 at 2.36 and 2 at 2.37 Å) and 1 Fe at 2.43 Å", "S2": "3 V (1 at 2.47 and 2 at 2.51 Å) and 2 Fe at 2.50 Å"}, "shortest_distances_of_other_pairs_Å": {"Fe–Fe": 3.47}, "lowest_mixture_of_other_formulas": [{"formula": "V3S4", "space_group": "C2/m", "share_of_atoms": 0.667, "formation_energy_eV_per_atom": -1.304, "structure_is_from": "the Materials Project"}, {"formula": "Fe4S5", "space_group": "P4/n", "share_of_atoms": 0.286, "formation_energy_eV_per_atom": -0.563, "structure_is_from": "Alexandria"}, {"formula": "FeS2", "space_group": "Pnnm", "share_of_atoms": 0.048, "formation_energy_eV_per_atom": -0.518, "structure_is_from": "the Materials Project"}], "energy_above_that_mixture_meV_per_atom": 26}, "measured": ["The measured Néel temperature of its Fe atoms is 131 K (quoted by Yadav and Rastogi, arXiv:0808.1334, 2008)."], "notes_on_the_results": {"notes": ["The states at the Fermi level are averaged over about 0.1 eV. Its bands overlap so little that this average may be what gives it most of them, so they and the Sommerfeld coefficient are only rough.", "Through its 6 S, Fe shares faces with 2 V, edges with 2 Fe, and corners with 12 V. Through its 6 S, V shares a face with 1 Fe, edges with 6 V, and corners with 6 Fe.", "The FeS₂ in the mixture lies 11 meV per atom below its usual form, which is in space group Pa-3 (COD 7700358).", "The relaxed crystal is itself among the listed phases, one from the Materials Project, and the Materials Project or the COD lists a sample in its space group.", "It has no gap, as the valence and conduction bands overlap, by at least 0.07 eV.", "Its bands, in r²SCAN, touch or overlap only slightly, and that functional can close a real gap."]}, "run_times": {"relaxation_and_ground_state": ["r²SCAN single point, 2 runs (7 atoms): 9 s (432 k-points, light settings) and 12 s (96 k-points, spin-polarised) on 4 vCPUs (AMD EPYC).", "r²SCAN single point, 36 runs (spin-polarised): from 7 s (7 atoms, 432 k-points, light settings) to 34 s (14 atoms, 432 k-points) on 16 vCPUs (AMD EPYC), summing to 6.8 min.", "r²SCAN relaxation, 11 runs (spin-polarised): from 9 s (7 atoms, 384 k-points, 2 steps) to 30 s (14 atoms, 180 k-points, 7 steps) on 16 vCPUs (AMD EPYC), summing to 3.8 min.", "r²SCAN single point with band energies, 4 runs (7 atoms, 972 k-points, spin-polarised): from 15 s (bands at 20 k-points) to 24 s (bands at 497 k-points) on 16 vCPUs (AMD EPYC), summing to 74 s.", "Together these used 3.2 vCPU-hours."]}}